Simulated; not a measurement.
{"formula": "TmPO4", "space_group": "I4_1/amd", "property": "lattice thermal conductivity", "of": {"temperature_K": 300}, "method": {"name": "the phonons' Boltzmann equation with three-phonon, four-phonon and isotope scattering, and wave-like tunnelling between branches, on forces from r²SCAN", "program": "Our DFT code, phono3py 4.13 and FourPhonon 1.3, with our own scripts for the force constants", "known_error": "In our test of r²SCAN near 300 K on 44 crystals that are bonded in three dimensions, it lay typically 13% above single crystals' measured values and 50% above polycrystals', and one in ten was off by a factor of 2."}, "notes": ["The conductivity is a mean over directions, for the perfect lattice as it is at 0 K, whether or not that survives to this temperature.", "The force constants were fitted to the forces in 76 randomly displaced supercells, with Born charges found by perturbation theory in our DFT code with r²SCAN.", "The strongest bonds set the cubic forces' share, which says little of a loosely held atom.", "The carriers' medians are weighted by the heat that each mode carries, and that of the free path needn't be the product of the other two. These medians follow whichever modes still carry the heat, so more scattering can raise them.", "Branches are counted from the lowest at each wavevector.", "The phonons' mesh has 686 wavevectors, and a listed mode's share of the heat is that of all its equivalent wavevectors together. The modes nearest Γ also stand for the longer waves that the mesh misses, so their shares, and those of the lowest frequencies, depend on the mesh.", "Tunnelling between branches is in the conductivity, and is left out of the shares of the heat and of the medians.", "The crystal is taken as perfectly ordered, and any mixing of its elements on one kind of site, as in a solid solution, would usually lower the conductivity, and greatly if their masses differ widely.", "The 4f levels of Tm, which scatter phonons and hold heat in a real crystal, are left out.", "Wavevectors q are in the reciprocal axes of the conventional cell.", "Our tests of these vibrations against measurement had no crystal with a partly filled 4f shell in the core.", "The remaining notes are on the crystal's structure and ground state.", "Tm is calculated as trivalent, with its 4f electrons held in the core, so their moment and levels are left out. Its PAW file is pslibrary's, regenerated with an added f projector that was set by agreement with VASP.", "Tm's empty 4f level may really lie below the conduction band, and narrow the gap.", "The gap in r²SCAN is usually too narrow, unless a real 4f level lies inside it."], "caution": "The crystal's structure or ground state is in some doubt; see the notes after the results.", "structure": {"origin_choice": 2, "cell": {"a": 6.803, "c": 5.947}, "sites": [["Tm", "4a", 0, 0.75, 0.125], ["P", "4b", 0, 0.25, 0.375], ["O", "16h", 0, 0.0735, 0.2129]], "relaxed_in": "r²SCAN", "starting_structure": "a measured one from the Crystallography Open Database"}, "values": {"conductivity_W_per_m_K": 16, "conductivity_by_axis_W_per_m_K": {"a": 15, "b": 15, "c": 19}, "isotopically_pure_conductivity_W_per_m_K": 16, "conductivity_in_100_nm_grains_W_per_m_K": 8.7, "conductivity_by_axis_within_one_100_nm_grain_W_per_m_K": {"a": 8.0, "b": 8.0, "c": 9.9}, "frequency_below_which_heat_is_carried_in_100_nm_grains_cm-1": {"50%": 88, "90%": 205}, "percent_of_heat_by_the_lowest_three_branches_in_100_nm_grains": 71, "lattice_thermal_diffusivity_mm2_per_s": 6.8, "isochoric_heat_capacity_MJ_per_m3_K": 2.38, "heat_carriers": {"median_free_path_nm": 90, "median_speed_km_per_s": 3.4, "median_lifetime_ps": 24, "percent_of_heat_capacity_that_carries_half_the_heat": 1.1}, "frequency_below_which_heat_is_carried_cm-1": {"50%": 72, "90%": 160}, "percent_of_heat_by_frequency_cm-1": {"0 to 25": 4, "25 to 50": 21, "50 to 75": 34, "75 to 100": 16, "100 to 125": 8, "125 to 150": 5, "150 to 175": 4, "175 to 200": 2, "200 to 225": 1, "over 225": 5}, "percent_of_heat_by_branch": {"1": 38, "2": 23, "3": 22, "4": 2, "5": 3, "6": 2, "7 to 36": 10}, "modes_that_carry_the_most_heat": [{"branch": 3, "at": "q = (1/7, 0, 1/7)", "equivalent_wavevectors": 8, "frequency_cm-1": 75, "speed_km_per_s": 6.8, "lifetime_ps": 31, "percent_of_heat": 5.2}, {"branch": 1, "at": "q = (1/7, 0, 0)", "equivalent_wavevectors": 4, "frequency_cm-1": 13, "speed_km_per_s": 1.9, "lifetime_ps": 560, "percent_of_heat": 3.8}, {"branch": 1, "at": "q = (1/7, 0, 1/7)", "equivalent_wavevectors": 8, "frequency_cm-1": 32, "speed_km_per_s": 3.3, "lifetime_ps": 91, "percent_of_heat": 3.6}, {"branch": 3, "at": "q = (0, 0, 1/7)", "equivalent_wavevectors": 2, "frequency_cm-1": 63, "speed_km_per_s": 7.7, "lifetime_ps": 52, "percent_of_heat": 3.4}, {"branch": 3, "at": "q = (1/7, 1/7, 1/7)", "equivalent_wavevectors": 8, "frequency_cm-1": 82, "speed_km_per_s": 6.4, "lifetime_ps": 25, "percent_of_heat": 3.2}, {"branch": 2, "at": "q = (1/7, 0, 0)", "equivalent_wavevectors": 4, "frequency_cm-1": 26, "speed_km_per_s": 3.6, "lifetime_ps": 130, "percent_of_heat": 3.2}, {"branch": 3, "at": "q = (1/7, 0, 0)", "equivalent_wavevectors": 4, "frequency_cm-1": 48, "speed_km_per_s": 6.6, "lifetime_ps": 32, "percent_of_heat": 2.6}, {"branch": 1, "at": "q = (2/7, 1/7, 1/7)", "equivalent_wavevectors": 16, "frequency_cm-1": 55, "speed_km_per_s": 3.8, "lifetime_ps": 30, "percent_of_heat": 2.2}], "heat_capacity_weighted_anharmonic_linewidth_percent_of_frequency": 1.1, "cubic_forces_at_classical_thermal_displacements_percent_of_harmonic": 12, "four_phonon_percent_of_heat_carrying_phonons_scattering": 5, "tunnelling_percent_of_conductivity": 2}, "ground_state": {"method": "r²SCAN", "program": "our DFT code", "energy_above_hull_meV_per_atom": 0, "magnetic_order_without_4f_moments": "none"}, "notes_on_the_results": {"notes": ["The conductivity would be 6% higher without four-phonon scattering, and 1% higher in the relaxation-time approximation.", "Our own correction for the longest sound waves, which phono3py's mesh samples poorly, gives 14% of the conductivity.", "The grains' walls are taken to scatter every phonon. The conductivity in grains includes 0.35 W/(m K) of tunnelling, which was calculated again with the walls' scattering added to the modes' widths. The values by axis within one grain include tunnelling.", "By the fitted force constants, the lowest optical mode at Γ is 122 cm⁻¹, moving the atoms mostly perpendicular to c, with 100% of its kinetic energy on O; and the lowest mode of the waves that double the cell, at the zone-boundary point q = (0, 0, 1), is 63 cm⁻¹, moving the atoms mostly perpendicular to c, with 77% of its kinetic energy on Tm and 15% on O. A mode can be low because its atoms are heavy, so these shares needn't show which atom is held most loosely.", "A separate calculation of its harmonic spectrum, by frozen waves, found no imaginary mode at its own wavevectors.", "The remaining notes are on the crystal's structure and ground state.", "Learned potentials relaxed some other structures of this formula and put them higher, and DFT didn't calculate them, so one may still be lower."]}, "run_times": {"this_property": ["Drawing of randomly displaced supercells: 2 s on 4 vCPUs (AMD EPYC).", "Our DFT code, r²SCAN single point, 42 runs: from 10 s (36 atoms, 2×2×2 k-mesh) to 23 s (48 atoms, 9 k-points) on 4 vCPUs, summing to 13 min.", "Our DFT code, r²SCAN single point, 38 runs: from 8 s (60 atoms, 2×2×2 k-mesh) to 14 s (60 atoms, 12 k-points) on 16 vCPUs (AMD EPYC), summing to 6.5 min.", "Our DFT code, r²SCAN DFPT permittivity and Born charges with their ground state (12 atoms, 4×4×4 k-mesh): 43 s on 4 vCPUs (AMD EPYC).", "phono3py and FourPhonon, phonon Boltzmann transport with three-phonon scattering and randomly sampled four-phonon processes, after a fit of force constants to given forces (12 atoms, 686 three-phonon q-points): 2.3 min on 16 vCPUs (Intel Xeon).", "Together these used 3.2 vCPU-hours."]}}